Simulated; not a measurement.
{"material": "Sc(0001) on WSi₂(001) (molybdenum disilicide structure)", "family": "metal films on ceramics with which they would react", "design": {"metal": "Sc(0001)", "substrate": "WSi2(001)"}, "interface": "Sc(0001) on WSi₂(001) (molybdenum disilicide structure)", "metal_structure": "hcp", "model": "A clean film on a clean face, at 0 K. It is strained to a common cell with at least six of its atoms to a layer, and never to a smaller one or a multiple of that, even where the two lattices match, so it usually meets the face at many different sites. The work of adhesion is the work to part them, or twice the metal's surface energy if that is less. The contact angle follows from it by the Young–Dupré equation.", "method": "r²SCAN+rVV10 with PAW at 450 eV, in the DFT code. The learned potential PET-MAD searched for the face's reconstruction and the film's placing, and DFT relaxed the lowest that it found, with the ceramic's lower half held and the film's outer layers rigid. There is no dipole correction. Each material's crystal and surface energy, and an insulator's band edges, were calculated once beforehand, and aren't among this design's timed runs.", "check_against_measurements": {"summary": "This method failed its check. On 45 pairs that would react, changes in the work of adhesion were 1.3 J/m² from those of liquid drops, mostly read at second hand, where 0.45 was allowed and predicting none gives 0.94. Under half of the large changes had the right sign. The drops' works were divided by 0.78, for temperature. A real drop lies on the products of its reaction, while this film lies on the unreacted crystal. The angle was not scored, and the height and any barrier are unchecked.", "properties": {}}, "work_of_adhesion_J_per_m2": 3.0, "work_to_part_J_per_m2": 4.09, "work_to_part_before_sides_relax_J_per_m2": 4.61, "work_to_part_by_PET_MAD_J_per_m2": 3.39, "given_back_as_sides_relax_J_per_m2": {"film": 0.35, "ceramic": 0.17}, "contact_angle_degrees": 0, "metal_surface_energy_J_per_m2": 1.5, "ceramic_surface_energy_mean_of_both_faces_J_per_m2": 2.97, "first_layer_above_highest_ceramic_atom_angstrom": 1.9, "first_layer_to_nearest_ceramic_atom": {"Sc–Si": {"least_angstrom": 2.53, "mean_angstrom": 2.63, "film_atoms": 12, "film_atoms_near_the_least": 12, "near_means_within_angstrom": 0.35}, "Sc–W": {"least_angstrom": 3.16, "mean_angstrom": 3.39, "film_atoms": 12, "film_atoms_near_the_least": 9, "near_means_within_angstrom": 0.35}}, "in_the_top_angstrom_of_a_cell_of_the_bare_face": "1 Si", "area_angstrom2": 113.0, "film_principal_strains": [0.0223, -0.0342], "angle_as_laid_between_film_shortest_in_plane_bond_and_face_shortest_repeat_degrees": 14.0, "k_mesh": [3, 3, 1], "crystals": ["WSi₂ is indexed in I4/mmm, with a = 3.205 Å, c = 7.796 Å, as DFT relaxed it. It started from the Crystallography Open Database's entry 1532195, which PET-MAD relaxed first."], "structure_relaxed_by_PET_MAD": {"cell_angstrom": [[3.205, 9.616, 0.0], [-9.616, 6.411, 0.0], [0.0, 0.0, 31.296]], "elements": ["Si", "Si", "Si", "Si", "Si", "Si", "Si", "Si", "Si", "Si", "Si", "W", "W", "W", "W", "W", "W", "W", "W", "W", "W", "W", "Si", "Si", "Si", "Si", "Si", "Si", "Si", "Si", "Si", "Si", "Si", "Si", "Si", "Si", "Si", "Si", "Si", "Si", "Si", "Si", "Si", "Si", "W", "W", "W", "W", "W", "W", "W", "W", "W", "W", "W", "Si", "Si", "Si", "Si", "Si", "Si", "Si", "Si", "Si", "Si", "Si", "Si", "Si", "Si", "Si", "Si", "Si", "Si", "Si", "Si", "Si", "Si", "W", "W", "W", "W", "W", "W", "W", "W", "W", "W", "W", "Si", "Si", "Si", "Si", "Si", "Si", "Si", "Si", "Si", "Si", "Si", "Sc", "Sc", "Sc", "Sc", "Sc", "Sc", "Sc", "Sc", "Sc", "Sc", "Sc", "Sc", "Sc", "Sc", "Sc", "Sc", "Sc", "Sc", "Sc", "Sc", "Sc", "Sc", "Sc", "Sc", "Sc", "Sc", "Sc", "Sc", "Sc", "Sc", "Sc", "Sc", "Sc", "Sc", "Sc", "Sc", "Sc", "Sc", "Sc", "Sc", "Sc", "Sc", "Sc", "Sc", "Sc", "Sc", "Sc", "Sc"], "positions_angstrom": [[-4.808, 8.013, 5.5], [-4.808, 11.219, 5.5], [-4.808, 14.424, 5.5], [-1.603, 4.808, 5.5], [-1.603, 8.013, 5.5], [-1.603, 11.219, 5.5], [-4.808, 4.808, 5.5], [-8.014, 8.013, 5.5], [1.602, 4.808, 5.5], [1.602, 8.013, 5.5], [-1.603, 1.603, 5.5], [-6.411, 6.411, 6.761], [-6.411, 9.616, 6.761], [-6.411, 12.822, 6.761], [-3.206, 3.206, 6.761], [-3.206, 6.411, 6.761], [-3.206, 9.616, 6.761], [-3.206, 12.822, 6.761], [-0.0, 0.0, 6.761], [-0.0, 3.206, 6.761], [-0.0, 6.411, 6.761], [-0.0, 9.616, 6.761], [-4.808, 8.014, 8.028], [-4.808, 11.219, 8.028], [-4.808, 14.424, 8.028], [-1.603, 4.808, 8.028], [-1.603, 8.014, 8.028], [-1.603, 11.219, 8.028], [-4.808, 4.808, 8.028], [-8.014, 8.014, 8.028], [1.603, 4.808, 8.028], [1.603, 8.014, 8.028], [-1.603, 1.603, 8.028], [-6.411, 6.411, 9.328], [-6.411, 9.616, 9.328], [-6.411, 12.822, 9.328], [-3.205, 3.206, 9.328], [-3.205, 6.411, 9.328], [-3.205, 9.616, 9.328], [-3.205, 12.822, 9.328], [-0.0, 0.0, 9.328], [-0.0, 3.206, 9.328], [0.0, 6.411, 9.328], [0.0, 9.616, 9.328], [-4.808, 8.014, 10.631], [-4.808, 11.219, 10.631], [-4.808, 14.424, 10.631], [-1.603, 4.808, 10.631], [-1.603, 8.014, 10.631], [-1.603, 11.219, 10.631], [-4.808, 4.808, 10.631], [-8.014, 8.014, 10.631], [1.603, 4.808, 10.631], [1.603, 8.014, 10.631], [-1.603, 1.603, 10.631], [-6.401, 6.406, 11.948], [-6.407, 9.613, 11.933], [-6.404, 12.823, 11.897], [-3.21, 3.204, 11.955], [-3.21, 6.402, 11.944], [-3.205, 9.62, 11.935], [-3.199, 12.819, 11.955], [0.011, 0.006, 11.923], [-0.0, 3.205, 11.939], [-0.005, 6.408, 11.9], [-0.003, 9.628, 11.912], [-4.826, 7.996, 13.287], [-4.794, 11.215, 13.273], [-4.771, 14.425, 13.267], [-1.617, 4.781, 13.278], [-1.626, 8.023, 13.236], [-1.598, 11.244, 13.316], [-4.805, 4.788, 13.332], [-8.017, 8.003, 13.274], [1.602, 4.784, 13.228], [1.606, 8.036, 13.196], [-1.59, 1.632, 13.27], [-6.412, 6.408, 14.577], [-6.434, 9.616, 14.517], [-6.442, 12.865, 14.411], [-3.189, 3.193, 14.612], [-3.192, 6.412, 14.544], [-3.22, 9.605, 14.523], [-3.219, 12.8, 14.615], [3.215, 9.62, 14.479], [0.01, 3.213, 14.563], [-0.001, 6.411, 14.418], [0.041, 9.606, 14.451], [-4.667, 8.079, 15.86], [-5.139, 11.336, 15.831], [-4.976, 14.42, 15.823], [-1.535, 4.891, 15.839], [-1.362, 7.979, 15.794], [-1.62, 10.894, 15.91], [-4.85, 4.795, 15.894], [-7.935, 8.067, 15.86], [1.596, 5.041, 15.794], [1.555, 7.938, 15.794], [-1.567, 1.478, 15.833], [-4.419, 19.612, 17.935], [-2.75, 17.153, 18.029], [-0.085, 15.14, 17.932], [-7.639, 19.142, 17.933], [-5.939, 16.332, 17.798], [-3.454, 14.166, 18.004], [-1.114, 12.368, 17.981], [-9.214, 15.931, 17.775], [-6.506, 13.076, 17.772], [-3.877, 10.989, 18.023], [0.497, 18.047, 17.961], [-6.539, 22.289, 17.779], [-6.325, 20.369, 20.55], [-4.375, 17.828, 20.601], [-2.09, 15.487, 20.605], [0.089, 13.171, 20.631], [-7.542, 17.118, 20.532], [-5.342, 14.69, 20.557], [-3.164, 12.349, 20.652], [-1.157, 9.962, 20.512], [-8.496, 13.954, 20.495], [-3.13, 21.087, 20.564], [-1.161, 18.638, 20.6], [1.145, 16.358, 20.581], [-4.581, 19.811, 23.204], [-2.444, 17.407, 23.204], [-0.307, 15.003, 23.204], [-7.786, 19.009, 23.204], [-5.649, 16.605, 23.204], [-3.512, 14.201, 23.204], [-1.375, 11.797, 23.204], [-8.855, 15.804, 23.204], [-6.718, 13.4, 23.204], [-4.581, 10.996, 23.204], [0.762, 18.208, 23.204], [-6.718, 22.215, 23.204], [-6.362, 20.345, 25.796], [-4.225, 17.941, 25.796], [-2.088, 15.537, 25.796], [0.049, 13.133, 25.796], [-7.43, 17.14, 25.796], [-5.293, 14.735, 25.796], [-3.156, 12.331, 25.796], [-1.019, 9.927, 25.796], [-8.499, 13.934, 25.796], [-3.156, 21.146, 25.796], [-1.019, 18.742, 25.796], [1.118, 16.338, 25.796]]}, "structure_relaxed_by_DFT": {"cell_angstrom": [[3.205, 9.616, 0.0], [-9.616, 6.411, 0.0], [0.0, 0.0, 31.296]], "elements": ["Si", "Si", "Si", "Si", "Si", "Si", "Si", "Si", "Si", "Si", "Si", "W", "W", "W", "W", "W", "W", "W", "W", "W", "W", "W", "Si", "Si", "Si", "Si", "Si", "Si", "Si", "Si", "Si", "Si", "Si", "Si", "Si", "Si", "Si", "Si", "Si", "Si", "Si", "Si", "Si", "Si", "W", "W", "W", "W", "W", "W", "W", "W", "W", "W", "W", "Si", "Si", "Si", "Si", "Si", "Si", "Si", "Si", "Si", "Si", "Si", "Si", "Si", "Si", "Si", "Si", "Si", "Si", "Si", "Si", "Si", "Si", "W", "W", "W", "W", "W", "W", "W", "W", "W", "W", "W", "Si", "Si", "Si", "Si", "Si", "Si", "Si", "Si", "Si", "Si", "Si", "Sc", "Sc", "Sc", "Sc", "Sc", "Sc", "Sc", "Sc", "Sc", "Sc", "Sc", "Sc", "Sc", "Sc", "Sc", "Sc", "Sc", "Sc", "Sc", "Sc", "Sc", "Sc", "Sc", "Sc", "Sc", "Sc", "Sc", "Sc", "Sc", "Sc", "Sc", "Sc", "Sc", "Sc", "Sc", "Sc", "Sc", "Sc", "Sc", "Sc", "Sc", "Sc", "Sc", "Sc", "Sc", "Sc", "Sc", "Sc"], "positions_angstrom": [[-4.808, 8.013, 5.5], [-4.808, 11.219, 5.5], [-4.808, 14.424, 5.5], [-1.603, 4.808, 5.5], [-1.603, 8.013, 5.5], [-1.603, 11.219, 5.5], [-4.808, 4.808, 5.5], [-8.014, 8.013, 5.5], [1.602, 4.808, 5.5], [1.602, 8.013, 5.5], [-1.603, 1.603, 5.5], [-6.411, 6.411, 6.761], [-6.411, 9.616, 6.761], [-6.411, 12.822, 6.761], [-3.206, 3.206, 6.761], [-3.206, 6.411, 6.761], [-3.206, 9.616, 6.761], [-3.206, 12.822, 6.761], [-0.0, 0.0, 6.761], [-0.0, 3.206, 6.761], [-0.0, 6.411, 6.761], [-0.0, 9.616, 6.761], [-4.808, 8.014, 8.028], [-4.808, 11.219, 8.028], [-4.808, 14.424, 8.028], [-1.603, 4.808, 8.028], [-1.603, 8.014, 8.028], [-1.603, 11.219, 8.028], [-4.808, 4.808, 8.028], [-8.014, 8.014, 8.028], [1.603, 4.808, 8.028], [1.603, 8.014, 8.028], [-1.603, 1.603, 8.028], [-6.411, 6.411, 9.328], [-6.411, 9.616, 9.328], [-6.411, 12.822, 9.328], [-3.205, 3.206, 9.328], [-3.205, 6.411, 9.328], [-3.205, 9.616, 9.328], [-3.205, 12.822, 9.328], [0.0, 0.0, 9.328], [0.0, 3.206, 9.328], [0.0, 6.411, 9.328], [0.0, 9.616, 9.328], [-4.808, 8.014, 10.631], [-4.808, 11.219, 10.631], [-4.808, 14.424, 10.631], [-1.603, 4.808, 10.631], [-1.603, 8.014, 10.631], [-1.603, 11.219, 10.631], [-4.808, 4.808, 10.631], [-8.014, 8.014, 10.631], [1.603, 4.808, 10.631], [1.603, 8.014, 10.631], [-1.603, 1.603, 10.631], [-6.407, 6.405, 11.959], [-6.409, 9.611, 11.94], [-6.41, 12.821, 11.906], [-3.211, 3.206, 11.963], [-3.209, 6.405, 11.952], [-3.209, 9.618, 11.941], [-3.205, 12.817, 11.966], [0.002, 0.0, 11.933], [-0.0, 3.207, 11.948], [-0.002, 6.413, 11.907], [-0.003, 9.625, 11.92], [-4.842, 7.988, 13.277], [-4.807, 11.214, 13.266], [-4.785, 14.417, 13.26], [-1.604, 4.804, 13.257], [-1.619, 8.031, 13.229], [-1.589, 11.243, 13.3], [-4.806, 4.796, 13.314], [-8.038, 7.99, 13.268], [1.604, 4.791, 13.218], [1.603, 8.03, 13.195], [-1.592, 1.636, 13.262], [-6.427, 6.392, 14.604], [-6.454, 9.588, 14.532], [-6.434, 12.856, 14.417], [-3.182, 3.208, 14.622], [-3.177, 6.424, 14.542], [-3.235, 9.606, 14.535], [-3.218, 12.783, 14.653], [3.198, 9.618, 14.503], [0.005, 3.225, 14.582], [0.013, 6.421, 14.421], [0.044, 9.614, 14.46], [-4.654, 8.052, 15.833], [-5.145, 11.237, 15.82], [-4.958, 14.412, 15.799], [-1.548, 4.895, 15.791], [-1.36, 7.992, 15.782], [-1.636, 10.871, 15.875], [-4.863, 4.81, 15.854], [-7.988, 8.087, 15.844], [1.6, 5.03, 15.766], [1.59, 7.936, 15.809], [-1.585, 1.512, 15.824], [-4.302, 19.616, 17.828], [-2.855, 17.078, 17.858], [-0.044, 15.153, 17.828], [-7.518, 19.2, 17.842], [-6.0, 16.231, 17.63], [-3.418, 14.172, 17.962], [-0.998, 12.45, 17.774], [-9.296, 15.948, 17.63], [-6.399, 12.965, 17.629], [-3.637, 11.044, 17.858], [0.425, 17.99, 17.872], [-6.523, 22.298, 17.629], [-6.303, 20.415, 20.452], [-4.423, 17.837, 20.502], [-2.083, 15.525, 20.508], [0.085, 13.187, 20.516], [-7.574, 17.136, 20.444], [-5.343, 14.718, 20.484], [-3.149, 12.38, 20.565], [-1.186, 9.971, 20.404], [-8.479, 13.993, 20.379], [-3.115, 21.14, 20.494], [-1.216, 18.67, 20.459], [1.168, 16.381, 20.478], [-4.544, 19.837, 23.086], [-2.407, 17.433, 23.086], [-0.27, 15.029, 23.086], [-7.749, 19.036, 23.086], [-5.612, 16.631, 23.086], [-3.475, 14.227, 23.086], [-1.338, 11.823, 23.086], [-8.817, 15.83, 23.086], [-6.68, 13.426, 23.086], [-4.544, 11.022, 23.086], [0.799, 18.234, 23.086], [-6.68, 22.241, 23.086], [-6.324, 20.371, 25.678], [-4.187, 17.967, 25.678], [-2.05, 15.563, 25.678], [0.086, 13.159, 25.678], [-7.393, 17.166, 25.678], [-5.256, 14.762, 25.678], [-3.119, 12.358, 25.678], [-0.982, 9.953, 25.678], [-8.461, 13.96, 25.678], [-3.119, 21.172, 25.678], [-0.982, 18.768, 25.678], [1.155, 16.364, 25.678]]}, "work_of_adhesion_is_capped": "The calculated work to part is larger than the metal's own work of cohesion, so the work of adhesion is the latter. The work to part is the interface's, and a margin of under about 0.1 J/m² doesn't settle which would break first.", "notes_on_the_results": {"warnings": ["By PET-MAD's energies of known phases, these two would react, by 0.55 eV an atom. This is their contact before any new phase has grown."]}, "run_times": ["search of a film's placings with PET-MAD (147 atoms): 101 s on 16 vCPUs (AMD EPYC).", "r²SCAN+rVV10 relaxation of a slab, 5 runs (48 to 147 atoms): 66 to 1,320 s each on 16 vCPUs (Intel Xeon)."]}